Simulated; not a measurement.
{"formula": "Sc2GaAl", "space_group": "Pmma", "property": "plasma frequency and Fermi velocity", "method": {"name": "r²SCAN", "program": "The DFT code and BoltzTraP2 26.3.1", "known_error": "In our tests on 28 metals, its plasma frequencies missed the measured ones by 13% in the median and were mostly too high, most of all in the magnets Fe and FeSn, at 1.7 and 2.6 times the measured."}, "notes": ["BoltzTraP2 interpolated the bands from 11200 irreducible k-points. The sums over the Fermi surface are at 300 K, without spin–orbit coupling. The plasma frequency is Drude's, unscreened. All electrons are taken to have one mean free path λ, which isn't calculated. Correlations that make electrons heavier are left out."], "values": {"plasma_frequency_eV": 3.48, "rms_fermi_velocity_1e5_m_per_s": 4.65, "resistivity_times_mean_free_path_1e-16_ohm_m2": 20.2, "lowest_plasma_frequency_eV": 3.38, "highest_plasma_frequency_eV": 3.62, "resistivity_times_mean_free_path_along_best_axis_1e-16_ohm_m2": 19.2, "resistivity_times_mean_free_path_along_worst_axis_1e-16_ohm_m2": 21.3}, "structure": {"cell": {"a": 4.739, "b": 3.368, "c": 9.478}, "sites": [["Sc", "2e", 0.25, 0, 0.122], ["Sc", "2e", 0.25, 0, 0.6297], ["Ga", "2f", 0.25, 0.5, 0.8732], ["Al", "2f", 0.25, 0.5, 0.3793]], "relaxed_in": "r²SCAN", "starting_structure": "a calculated one from the Alexandria database"}, "ground_state": {"method": "r²SCAN", "program": "dft", "energy_above_hull_meV_per_atom": 54, "magnetic_order": "none"}, "notes_on_the_results": {"notes": ["The plasma frequency is 3.62 eV along a, 3.43 along b and 3.38 along c, with a root mean square of 3.48. On their own k-mesh, these sums have 0.40 states per eV and atom at the Fermi level.", "The resistivity times λ is 19.2 × 10⁻¹⁶ Ω m² along a, 20.1 along b and 21.3 along c, with a harmonic mean of 20.2."]}, "run_times": {"this_property": ["r²SCAN single point with band energies (8 atoms, 288 k-points, bands at 107 k-points): 10 s on 4 vCPUs (AMD EPYC).", "r²SCAN single point with band energies, 15 runs (8 atoms, 288 k-points): from 6 s (bands at 231 k-points) to 28 s (bands at 2,240 k-points) on 16 vCPUs, summing to 4.1 min.", "BoltzTraP2, band interpolation and Boltzmann transport, 4 runs (8 atoms, 8 bands): from 5 s (107 irreducible k-points) to 23 s (1,574 irreducible k-points) on 4 vCPUs (AMD EPYC), summing to 42 s.", "BoltzTraP2, band interpolation and Boltzmann transport, 2 runs (8 atoms, 8 bands): 58 s (4,142 irreducible k-points) and 8.3 min (11,200 irreducible k-points) on 32 vCPUs (AMD EPYC).", "Together these used 6.1 vCPU-hours."]}}